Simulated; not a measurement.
{"material": "amorphous As₂₇In₁₅S₅₈", "nominal_atomic_percent": {"As": 27.0, "In": 15.0, "S": 58.0}, "how_its_cells_were_made": "A learned potential (a NEP) cooled 6 melts of about 100 atoms (starting temperature 1200 K) at 0.7 K/ps, under 0.3 GPa, and another, PET-MAD, annealed them. VASP, in r²SCAN+rVV10 without spin, then relaxed each glass's atoms and volume at 0 K. The melts were cooled under a load, which was chosen to bring six trial glasses near their measured densities. So fast a quench leaves more disorder than a real glass has, and the composition may really crystallise or unmix.", "cell": "Number 1 of 6. One cell's values scatter about the glass's.", "atoms_in_the_cell": {"As": 27, "In": 15, "S": 58}, "structure": {"method": "A learned potential's quench, last relaxed in r²SCAN+rVV10 by our DFT code.", "cubic_cell_side_angstrom": 13.557, "positions_angstrom": {"As": [[0.49, 4.36, 0.6], [2.68, 9.17, 9.82], [10.56, 13.53, 8.94], [13.38, 11.18, 3.44], [0.68, 3.45, 8.21], [2.93, 2.4, 12.99], [9.95, 6.25, 10.38], [0.67, 6.64, 3.62], [2.24, 12.15, 13.31], [5.98, 12.11, 9.68], [2.76, 11.38, 5.21], [3.55, 12.35, 7.52], [6.18, 1.32, 12.81], [6.44, 5.99, 1.25], [11.57, 6.14, 13.48], [6.31, 5.85, 10.11], [4.97, 3.26, 6.46], [2.26, 8.16, 6.43], [4.77, 9.86, 13.54], [1.55, 4.43, 2.89], [6.9, 0.36, 8.14], [7.93, 9.0, 6.19], [9.36, 2.51, 12.89], [1.21, 9.91, 0.49], [10.2, 10.97, 1.25], [13.07, 9.24, 9.27], [6.05, 12.45, 4.87]], "In": [[12.13, 13.46, 12.87], [11.34, 4.14, 5.01], [3.71, 3.56, 10.06], [5.75, 2.46, 2.98], [7.84, 5.27, 6.78], [8.55, 12.47, 11.99], [8.16, 8.17, 12.72], [0.95, 0.88, 10.32], [10.83, 11.0, 5.83], [11.26, 7.25, 6.56], [9.09, 1.1, 5.44], [8.68, 8.42, 2.73], [11.69, 1.56, 2.61], [12.73, 0.58, 6.22], [4.57, 6.39, 4.1]], "S": [[13.2, 2.56, 4.67], [10.73, 1.75, 7.53], [10.98, 13.16, 4.44], [11.88, 4.23, 1.3], [5.08, 10.77, 8.05], [6.65, 4.79, 3.16], [1.18, 1.18, 7.81], [5.23, 5.53, 6.38], [8.68, 6.47, 1.09], [8.54, 1.3, 11.13], [5.78, 8.47, 12.08], [2.73, 4.24, 7.88], [4.12, 8.62, 5.23], [13.13, 7.29, 8.17], [6.17, 3.76, 9.32], [2.88, 8.54, 0.02], [1.36, 10.48, 8.48], [13.51, 0.64, 1.24], [9.87, 9.21, 7.44], [3.87, 11.34, 12.02], [7.89, 11.03, 10.06], [12.06, 12.18, 7.83], [3.87, 2.74, 4.56], [7.4, 2.83, 0.49], [10.78, 11.29, 12.54], [7.32, 3.01, 5.86], [11.91, 6.45, 4.22], [3.94, 4.29, 12.45], [11.12, 9.06, 1.89], [5.13, 0.31, 6.64], [10.03, 0.77, 0.61], [1.01, 12.84, 4.64], [1.66, 10.06, 2.75], [12.91, 9.84, 5.19], [9.74, 2.84, 3.62], [10.22, 8.27, 11.37], [8.29, 12.71, 6.9], [8.09, 5.54, 11.57], [0.86, 3.46, 10.45], [1.75, 6.05, 5.54], [8.61, 10.37, 4.48], [3.16, 5.8, 2.13], [7.51, 6.98, 8.58], [0.66, 12.3, 11.66], [0.24, 6.57, 0.19], [10.39, 4.95, 7.17], [4.46, 1.39, 0.9], [7.14, 0.36, 3.56], [8.11, 10.17, 0.84], [3.49, 1.17, 11.03], [11.91, 1.05, 10.56], [5.99, 7.89, 2.41], [11.55, 5.07, 11.48], [0.79, 8.46, 10.94], [8.54, 7.14, 5.05], [4.11, 12.46, 3.75], [3.19, 7.48, 8.4], [6.76, 12.89, 0.06]]}}, "density": {"method": "The volume that VASP's r²SCAN+rVV10 gave after the learned potential's quench.", "known_error": "It was about 4% under the measured density in 32 chalcogenide glasses and films.", "g_per_cm3": 3.74}, "thermal_conductivity": {"method": "Calculated by the harmonic theory of Allen and Feldman, in r²SCAN+rVV10 without spin, by our plane-wave PAW DFT code. That relaxed the cell's atoms again at its volume, to 0.003 eV/Å, and found its force constants by perturbation theory, at 300 eV and Γ. They were interpolated to 4×4×4 wavevectors, with the long-ranged forces of the Born charges. A mode's diffusivity sums its couplings to the others by the heat flux, and we gave that sum's delta function a Gaussian's standard deviation of 0.59 meV, which is four spacings of the lower half of the modes. The modes have Bose–Einstein statistics, and the structure is frozen at every temperature. Anharmonicity, the long free paths of sound waves, any electrons' heat and a film's interfaces are left out.", "known_error": "It usually reads low, and it failed its check on changes. For about 35 chalcogenide glasses and films at room temperature, it gave a median of about 0.75 of the measured value, and 0.6 to 1.15 for eight in ten. Most bulk selenides read about 0.7, as did Ge₂Sb₂Te₅, the best-measured film, while one laboratory's films and two Te-rich glasses mostly read high. It followed the changes among bulk Ge–Ga–Se glasses, but among like tellurides it did worse than assuming none. Other temperatures are unchecked, and many such glasses soften or crystallise below 600 K.", "at_300_k_w_per_m_k": 0.224, "along_x_y_and_z_at_300_k_w_per_m_k": [0.248, 0.196, 0.228], "by_temperature_w_per_m_k": {"100 K": 0.176, "150 K": 0.2, "200 K": 0.213, "250 K": 0.22, "300 K": 0.224, "400 K": 0.228, "500 K": 0.231, "600 K": 0.232}}, "dielectric_response": {"method": "Perturbation theory in r²SCAN+rVV10 by our DFT code, on one shifted k-point, with the ions' part from the harmonic modes at Γ. One soft mode can dominate that part in a cell.", "known_error": "These weren't checked against measurements, and defect levels in a quenched cell's gap can inflate them. In 99 chalcogenide cells the electronic constant was a median 6% above that of a method in VASP, and the static one 9%.", "electronic_dielectric_constant": 6.92, "static_dielectric_constant": 14.6, "mean_born_charges_e": {"As": 1.92, "In": 3.28, "S": -1.74}}, "run_times": ["r²SCAN+rVV10 relaxation, perturbation theory with a field and Allen–Feldman sums in our DFT code (100 atoms): 765 s on 16 vCPUs (AMD EPYC)."]}